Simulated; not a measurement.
{"formula": "Ca2CrNbO6", "space_group": "P2_1/c", "property": "electronic permittivity and Born charges", "method": {"name": "HSE06 perturbation theory, with the ions held, on the structure from r²SCAN+U (U = 1 eV on Cr), in its magnetic order", "program": "dft", "known_error": "In our tests of HSE06 on 15 magnetic insulators, beside four in which it gave no value or didn't finish, the electronic permittivity was typically 6% from the measured one, and no crystal's mean error was much over 10%, except in two compounds of Eu, whose values were 20 and 51% too high."}, "notes": ["The indices and the reflectance, at normal incidence, hold well below the gap and above the vibrations, and the polarisability is by Clausius and Mossotti's relation. A single permittivity is a mean over directions, and the single index and the reflectance follow from the mean electronic permittivity. The principal indices are listed lowest first, and the birefringence is their spread.", "Tensors have x along a and y in the plane of a and b, and a Born tensor is that of the atom at its site's listed position, with a row for each direction of the field. An element's sites are numbered in the structure's order.", "The structure's stability wasn't tested in HSE06.", "The remaining notes are on the crystal's structure and ground state.", "In our tests on oxides, the gap in r²SCAN with a U missed measured ones by 0.5 eV on average, and was about as often too wide as too narrow.", "r²SCAN+U can choose the wrong magnetic order, or give one to a crystal that really has none."], "values": {"electronic_permittivity": 4.63, "refractive_index": 2.15, "principal_refractive_indices": [2.142, 2.157, 2.158], "birefringence": 0.016, "reflectance_below_the_gap": 0.134, "electronic_polarisability_Å3_per_formula_unit": 15.0, "electronic_permittivity_tensor": [[4.61, 0, 0.03], [0, 4.66, 0], [0.03, 0, 4.63]], "born_charges_e": [{"site": "Ca", "mean": 2.44, "tensor": [[2.47, 0.12, 0.07], [0.17, 2.43, 0.01], [-0.05, 0.09, 2.42]]}, {"site": "Cr", "mean": 3.91, "tensor": [[3.86, 0.27, -0.35], [-0.21, 3.97, 0.05], [0.31, 0.11, 3.91]]}, {"site": "Nb", "mean": 7.18, "tensor": [[7.17, 0.5, 0.67], [-0.32, 7.18, -0.07], [-0.47, -0.19, 7.18]]}, {"site": "O1", "mean": -2.65, "tensor": [[-3.28, 1.3, -0.2], [1.45, -2.96, 0.13], [-0.12, 0.03, -1.71]]}, {"site": "O2", "mean": -2.67, "tensor": [[-2.87, -1.44, -0.22], [-1.36, -3.42, -0.31], [-0.11, -0.2, -1.72]]}, {"site": "O3", "mean": -2.66, "tensor": [[-1.84, 0, 0.19], [0.11, -1.63, 0.07], [0.36, 0.16, -4.52]]}]}, "structure": {"cell": {"a": 5.403, "b": 5.518, "c": 9.39, "beta": 124.93}, "sites": [["Ca", "4e", 0.2382, 0.0462, 0.7486], ["Cr", "2a", 0, 0, 0], ["Nb", "2d", 0.5, 0, 0.5], ["O", "4e", 0.1634, 0.2069, 0.4573], ["O", "4e", 0.2494, 0.7084, 0.4551], ["O", "4e", 0.3339, 0.0234, 0.25]], "relaxed_in": "r²SCAN+U (U = 1 eV on Cr)", "starting_structure": "a calculated one from the Open Quantum Materials Database"}, "ground_state": {"method": "r²SCAN+U", "program": "dft", "energy_above_hull_meV_per_atom": 0, "magnetic_order": "antiferromagnetic"}, "run_times": {"this_property": ["HSE06 single point (20 atoms, 24 k-points, spin-polarised): 33 s on 16 vCPUs (AMD EPYC).", "HSE06 DFPT permittivity and Born charges with their ground state (20 atoms, 24 k-points, spin-polarised): 11 min on 32 vCPUs (AMD EPYC).", "Together these used 6.2 vCPU-hours."]}}